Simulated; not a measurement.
{"formula": "BaSr3F8", "space_group": "Pm-3m", "property": "refractive index and optical absorption", "method": {"name": "r²SCAN by independent particles, moved to HSE06's gap, without excitons, local fields, phonons or spin–orbit coupling", "program": "dft", "known_error": "In our tests on 54 crystals with direct gaps over 1.2 eV, it missed the refractive index measured below the gap by 3% on average, while Abbe numbers were about a quarter too high, and absorption near the edge was often only half the measured."}, "notes": ["The onsets rest on HSE06's gap, which is too narrow in such halides, and leave out excitons, which lower a real edge and so take back part of that error. In our tests on five, that gap lay from 1.5 eV under the measured edge of absorption to 0.3 above it.", "The remaining notes are on the crystal's structure and ground state.", "The gap of a halide in r²SCAN is typically 25 to 35% too narrow, by our tests."], "values": {"refractive_index_at_long_wavelengths": 1.47, "electronic_permittivity": 2.17, "refractive_index_at_589_nm": 1.48, "abbe_number": 100, "onset_of_direct_absorption_at_1_per_μm_eV": 8.95, "onset_above_band_gap_eV": 0.32, "onset_of_direct_absorption_at_10_per_μm_eV": 9.59, "direct_absorption_at_589_nm_per_μm": 0, "efficiency_of_an_ideal_solar_cell_0.5_μm_thick_by_direct_absorption_percent": 0.0}, "structure": {"cell": {"a": 5.894}, "sites": [["Ba", "1a", 0, 0, 0], ["Sr", "3c", 0, 0.5, 0.5], ["F", "8g", 0.2574, 0.2574, 0.2574]], "relaxed_in": "r²SCAN", "starting_structure": "a calculated one from the Alexandria database"}, "ground_state": {"method": "r²SCAN", "program": "dft", "energy_above_hull_meV_per_atom": 14, "magnetic_order": "none"}, "notes_on_the_results": {"notes": ["Every transition is moved up by 1.43 eV, which makes the least direct gap 8.90 eV, as in HSE06. The band gap in HSE06 is 8.62 eV, and without phonons nothing is absorbed between the two.", "The transition across r²SCAN's least direct gap, at Γ, is forbidden or nearly so: its Kane energy 2|p|²/m is under 0.01 eV. The first transition at that point whose mean Kane energy is 1 eV or more lies 0.04 eV higher.", "Up to 16 eV, the mean ε₂, smoothed, has peaks of 1.7 at 11.5 eV, 4.0 at 12.9 eV and 2.7 at 15.0 eV."]}, "run_times": {"this_property": ["HSE06 single point (12 atoms, 32 k-points): 8 s on 16 vCPUs (AMD EPYC).", "r²SCAN single point with independent-particle optics, 2 runs (12 atoms, 5×5×5 k-mesh): 10 s (1 k-point for the optics, 51 empty bands) and 1.8 min (68 empty bands) on 4 vCPUs (AMD EPYC).", "Together these used 10 vCPU-minutes."]}}